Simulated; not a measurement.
{"formula": "Sr2AgGa", "space_group": "P2_1/m", "property": "relaxed structure and formation energy", "method": {"name": "r²SCAN", "program": "dft", "known_error": "On alloys and other crystals with few anions or none in our tests, it missed measured formation enthalpies by 0.05 eV per atom and volumes by 1.5% on average. Its competing phases and elements may have used any of our builds. Put on one zero, their energies agreed within 0.13 meV per atom in nine of ten, but about one magnetic run in fifty ended in another state."}, "notes": ["A learned potential took the relaxation's first steps, and DFT finished it. No distortion of lower symmetry was looked for, except any that an order of spins or orbitals brings, so the crystal may be unstable against one.", "The hull is built from a list of measured and predicted phases of these elements, in the same method. Most of those were relaxed by a learned potential and then loosely by DFT, which in a few left the potential's cell as it was.", "In our tests the cohesive energies of 22 transition metals missed by 0.4 eV per atom on average, and a compound carries its elements' errors in proportion.", "The states at the Fermi level are averaged over about 0.1 eV.", "A label such as Sr1 counts that element's sites, in the structure's order.", "The formation energy is relative to fcc Sr (ferromagnetic in r²SCAN, unlike the real metal; the moments lower that metal by about 8 meV per Sr atom), fcc Ag and α-Ga.", "Our list of phases has no other structure of this formula, so none was compared."], "values": {"formation_energy_eV_per_atom": -0.349, "energy_above_hull_meV_per_atom": 46, "cohesive_energy_eV_per_atom": 2.67, "band_gap_eV": 0.0, "states_at_fermi_level_per_eV_per_atom": 0.55, "unenhanced_sommerfeld_coefficient_mJ_per_K2_per_mol_of_atoms": 1.29, "density_g_per_cm3": 4.64, "volume_Å3_per_atom": 31.54, "magnetic_order": "none", "dimensions_of_bonding": 3, "is_polar": false, "nearest_neighbours_Å": {"Ag–Ga": 2.68, "Sr–Ag": 3.21}, "neighbours": {"Sr1": "4 Ag (1 at 3.22, 1 at 3.40 and 2 at 3.52 Å), 3 Ga (1 at 3.25 and 2 at 3.48 Å) and 6 Sr (2 at 3.97, 2 at 4.12 and 2 at 4.16 Å)", "Sr2": "3 Ag (1 at 3.21 and 2 at 3.51 Å), 4 Ga (1 at 3.27, 1 at 3.35 and 2 at 3.49 Å) and 6 Sr (2 at 3.98, 2 at 4.11 and 2 at 4.12 Å)", "Ag": "2 Ga at 2.68 Å (125° apart) and 7 Sr at 3.21 to 3.52 Å", "Ga": "2 Ag at 2.68 Å (125° apart) and 7 Sr at 3.25 to 3.49 Å"}, "lowest_mixture_of_other_formulas": [{"formula": "SrAg", "space_group": "Pnma", "share_of_atoms": 0.5, "formation_energy_eV_per_atom": -0.289, "structure_is_from": "the Materials Project"}, {"formula": "Sr8Ga7", "space_group": "P2_13", "share_of_atoms": 0.417, "formation_energy_eV_per_atom": -0.481, "structure_is_from": "the Materials Project"}, {"formula": "SrGa2", "space_group": "P6/mmm", "share_of_atoms": 0.083, "formation_energy_eV_per_atom": -0.602, "structure_is_from": "the Materials Project"}], "energy_above_that_mixture_meV_per_atom": 46}, "structure": {"cell": {"a": 6.07, "b": 4.764, "c": 9.036, "beta": 105.05}, "sites": [["Sr", "2e", 0.2114, 0.25, 0.427], ["Sr", "2e", 0.7156, 0.25, 0.9298], ["Ag", "2e", 0.6697, 0.25, 0.2762], ["Ga", "2e", 0.1638, 0.25, 0.7772]], "relaxed_in": "r²SCAN", "before_relaxation": {"source": "a calculated one from the Alexandria database", "space_group": "P2_1/m", "cell": {"a": 6.245, "b": 4.69, "c": 9.168, "beta": 106.63}, "sites": [["Sr", "2e", 0.2113, 0.25, 0.4292], ["Sr", "2e", 0.7144, 0.25, 0.9282], ["Ag", "2e", 0.6619, 0.25, 0.2784], ["Ga", "2e", 0.1577, 0.25, 0.7806]]}}, "notes_on_the_results": {"notes": ["No moments survive from a start with parallel spins."]}, "run_times": {"relaxation_and_ground_state": ["The learned potential PET-MAD, first guess at the structure, which DFT may not use (8 atoms): 12 s on 4 vCPUs (AMD EPYC).", "r²SCAN single point, 3 runs (8 atoms): from 16 s (120 k-points, light settings) to 40 s (36 k-points, spin-polarised) on 4 vCPUs (Intel Xeon), summing to 82 s.", "r²SCAN single point (8 atoms, 336 k-points): 12 s on 16 vCPUs (Intel Xeon).", "r²SCAN relaxation (8 atoms, 144 k-points, 6 steps): 24 s on 16 vCPUs (Intel Xeon).", "r²SCAN single point with band energies (8 atoms, 200 k-points, bands at 261 k-points): 12 s on 16 vCPUs (Intel Xeon).", "Together these used 19 vCPU-minutes."]}}